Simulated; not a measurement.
{"formula": "LaSc2Mg9", "space_group": "R-3m", "property": "relaxed structure and formation energy", "method": {"name": "r²SCAN", "program": "dft", "known_error": "On alloys and other crystals with few anions or none in our tests, it missed measured formation enthalpies by 0.05 eV per atom and volumes by 1.5% on average. Its competing phases and elements may have used any of our builds. Put on one zero, their energies agreed within 0.13 meV per atom in nine of ten, but about one magnetic run in fifty ended in another state."}, "notes": ["A learned potential took the relaxation's first steps, and DFT finished it. No distortion of lower symmetry was looked for, except any that an order of spins or orbitals brings, so the crystal may be unstable against one.", "The hull is built from a list of measured and predicted phases of these elements, in the same method. Most of those were relaxed by a learned potential and then loosely by DFT, which in a few left the potential's cell as it was.", "In our tests the cohesive energies of 22 transition metals missed by 0.4 eV per atom on average, and a compound carries its elements' errors in proportion.", "The states at the Fermi level are averaged over about 0.1 eV.", "A label such as Mg1 counts that element's sites, in the structure's order.", "The formation energy is relative to double hcp La, hcp Sc (ferromagnetic in r²SCAN, unlike the real metal; the moments lower that metal by about 40 meV per Sc atom) and hcp Mg.", "Our list of phases has no other structure of this formula, so none was compared."], "caution": "Some of these results are doubtful; see the notes after them.", "values": {"formation_energy_eV_per_atom": -0.03, "energy_above_hull_meV_per_atom": 50, "cohesive_energy_eV_per_atom": 2.31, "band_gap_eV": 0.0, "states_at_fermi_level_per_eV_per_atom": 0.81, "unenhanced_sommerfeld_coefficient_mJ_per_K2_per_mol_of_atoms": 1.9, "density_g_per_cm3": 2.5, "volume_Å3_per_atom": 24.75, "magnetic_order": "antiferromagnetic", "kind_of_order_is_decided_in_this_method": false, "net_moment_μB_per_formula_unit": 0.0, "dimensions_of_bonding": 3, "is_polar": false, "nearest_neighbours_Å": {"Mg–Mg": 2.9, "Sc–Mg": 3.36, "La–Mg": 3.44}, "neighbours": {"La": "18 Mg (6 at 3.44 and 12 at 3.90 Å) and 2 Sc at 4.24 Å", "Sc": "12 Mg (3 at 3.36, 6 at 3.44 and 3 at 3.49 Å), 3 Sc at 3.64 Å and 1 La at 4.24 Å", "Mg1": "6 Mg at 2.90 Å and 6 Sc at 3.49 Å [icosahedron]", "Mg2": "9 Mg (6 at 3.05 and 3 at 3.44 Å) and 3 La at 3.44 Å", "Mg3": "7 Mg at 2.90 to 3.05 Å, 3 Sc (1 at 3.36 and 2 at 3.44 Å) and 2 La at 3.90 Å [icosahedron]"}, "lowest_mixture_of_other_formulas": [{"formula": "La2Mg17", "space_group": "P6_3/mmc", "share_of_atoms": 0.576, "formation_energy_eV_per_atom": -0.093, "structure_is_from": "the Materials Project"}, {"formula": "ScMg", "space_group": "Pm-3m", "share_of_atoms": 0.333, "formation_energy_eV_per_atom": -0.039, "structure_is_from": "the Materials Project"}, {"formula": "LaMg3", "space_group": "Fm-3m", "share_of_atoms": 0.091, "formation_energy_eV_per_atom": -0.152, "structure_is_from": "the Materials Project"}], "energy_above_that_mixture_meV_per_atom": 50}, "structure": {"cell": {"a": 5.956, "c": 29.003}, "sites": [["La", "3a", 0, 0, 0], ["Sc", "6c", 0, 0, 0.1461], ["Mg", "3b", 0, 0, 0.5], ["Mg", "6c", 0, 0, 0.3342], ["Mg", "18h", 0.1635, 0.8365, 0.2465]], "relaxed_in": "r²SCAN", "before_relaxation": {"source": "a calculated one from the Alexandria database", "space_group": "R-3m", "cell": {"a": 5.957, "c": 29.049}, "sites": [["La", "3a", 0, 0, 0], ["Sc", "6c", 0, 0, 0.1472], ["Mg", "3b", 0, 0, 0.5], ["Mg", "6c", 0, 0, 0.3341], ["Mg", "18h", 0.1634, 0.8366, 0.2464]]}}, "notes_on_the_results": {"notes": ["The magnetic order is undecided, since the lowest states are too close to rank with confidence. DFT often gives a metal weak moments that the real one lacks, so this one's may not be real."]}, "run_times": {"relaxation_and_ground_state": ["The learned potential PET-MAD, first guess at the structure, which DFT may not use (12 atoms): 17 s on 4 vCPUs (AMD EPYC).", "r²SCAN single point, 6 runs (12 atoms): from 9 s (108 k-points, light settings) to 20 s (32 k-points, spin-polarised) on 4 vCPUs, summing to 99 s.", "r²SCAN single point, 12 runs (spin-polarised): from 7 s (12 atoms, 196 k-points, light settings) to 83 s (24 atoms, 196 k-points) on 16 vCPUs (AMD EPYC), summing to 4.7 min.", "r²SCAN relaxation, 2 runs (12 atoms, 196 k-points, spin-polarised, 5 steps): 17 s each on 16 vCPUs (AMD EPYC).", "r²SCAN single point with band energies (24 atoms, 196 k-points, bands at 59 k-points, spin-polarised): 3.8 min on 16 vCPUs (Intel Xeon).", "Together these used 2.5 vCPU-hours."]}}